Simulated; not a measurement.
{"formula": "PtS", "space_group": "P4_2/mmc", "property": "point defect", "of": {"defect": "N on S's site"}, "method": {"name": "r²SCAN supercell at one k-point, searched from several starting structures in PBEsol, corrected for its size, and set against HSE06's band edges", "program": "VASP 6.6.1, with our DFT code for the band edges and the permittivity, and pydefect 0.10.1 for the correction", "known_error": "Twenty-four acceptors' levels were 0.26 eV from measured ones on average, and mostly too deep; formation energies were 0.5 eV off for Schottky and Frenkel pairs, nearly all in halides, and a like calculation of neutral oxygen vacancies was 0.8 eV off."}, "notes": ["Charges from +1 to −1 were calculated, in a supercell of 48 atoms whose images lie 9.9 Å apart. There, at one k-point, VASP relaxed eight defect structures with PBEsol, and then, with r²SCAN, the best at each charge that the defect held. A relaxation stops, often at its first step in the second functional, once it is predicted to gain under 4 meV more in the first or 8 meV in the second, and that gain is counted. One that runs out of steps may have up to 50 meV left. The size correction (after Kumagai and Oba) uses a static permittivity of 12.3 to 16.5 by axis.", "N₂ is taken as no richer than at 1000 K and 1 bar, and all else is at 0 K."], "caution": "Some of these results are doubtful; see the notes after them.", "structure": {"cell": {"a": 3.495, "c": 6.112}, "sites": [["Pt", "2c", 0, 0.5, 0], ["S", "2e", 0, 0, 0.25]], "relaxed_in": "r²SCAN", "starting_structure": "a measured one from the Crystallography Open Database"}, "values": {"host_band_gap_eV": 1.66, "stable_charges": [1, 0, -1], "transition_levels": [{"charges": "+1/0", "above_valence_band_eV": 0.14, "below_conduction_band_eV": 1.51}, {"charges": "0/-1", "above_valence_band_eV": 0.57, "below_conduction_band_eV": 1.08}], "formation_energy_with_fermi_level_at_valence_band_top_eV": {"+1": 3.29, "0": 3.43, "-1": 4.01}, "formation_energy_with_fermi_level_in_mid_gap_eV": 3.18, "growth_for_these_energies": {"favours_the_defect": "most", "chemical_potentials_from_elements_at_0_K_eV": {"N": -1.03, "S": -1.09}, "in_equilibrium_with": ["N₂ gas at 1000 K and 1 bar", "elemental Pt"]}, "unpaired_electrons": {"+1": 0, "0": 1, "-1": 0}}, "ground_state": {"method": "r²SCAN", "program": "our DFT code", "energy_above_hull_meV_per_atom": 0, "magnetic_order": "none"}, "notes_on_the_results": {"notes": ["Aligned by the mean electrostatic potential, HSE06's valence-band top lies 0.54 eV below r²SCAN's, and its conduction-band bottom 0.42 eV above r²SCAN's, whose gap is 0.70 eV with the supercell's settings. These values leave out spin–orbit coupling, which narrows the ground state's gap by 0.09 eV. Unless it is said below, a deep level stays put while those edges move, so its depth changes by that edge's shift.", "At a charge of −1, it has 4 Pt at 2.15 Å, where S had 4 Pt at 2.32 Å. At a charge of 0, with one unpaired electron and 53% of the atoms' spin on one N, two Pt and one S, it has 4 Pt at 2.12 to 2.14 Å, where S had 4 Pt at 2.32 Å. At a charge of +1, it has 3 Pt at 1.98 to 2.02 Å, where S had 4 Pt at 2.32 Å, and lies 0.4 Å off the site.", "The following capture's numbers are only for information, and aren't settled, since its level may in truth be shallow. At a charge of 0 the defect can capture an electron from the conduction-band bottom, which frees 1.08 eV. The atoms then move, by 2.1 amu^½ Å in mass-weighted distance, and give 0.14 eV to phonons, so the emission peaks at 0.95 eV. By the forces that set off that motion, the phonons' mean energy is 38 meV, and so the Huang–Rhys factor is 3.6. That makes the band 0.17 eV wide at half its height in the cold, and 0.22 eV at 300 K. The two states' parabolas cross 1.6 eV up, which is the classical barrier to capture without light. Any error in HSE06's gap passes into these energies.", "The level (+1/0) lies inside r²SCAN's own valence band, and would leave the gap if it moved with that edge to HSE06's. The depth of the level (0/−1) is nearly all the valence-band top's move to HSE06's and the size correction, so it may in truth be shallow. Only the nearest neighbours are listed, so longer bonds may be left out.", "The remaining notes are on the crystal's structure and ground state.", "Learned potentials relaxed some other structures of this formula and put them higher, and DFT didn't calculate them, so one may still be lower.", "At its size, the gap in r²SCAN is typically 20 to 40% too narrow, by our tests, and can be under half the real one."]}, "run_times": {"this_property": ["Our DFT code, r²SCAN single point (4 atoms, 128 k-points): 1 s on 4 vCPUs (AMD EPYC).", "Our DFT code, HSE06 single point with band energies (4 atoms, 216 k-points, bands at 2 k-points): 30 s on 16 vCPUs (AMD EPYC).", "Our DFT code, r²SCAN single point with band energies (4 atoms, 405 k-points, bands at 4 k-points): 3 s on 4 vCPUs (AMD EPYC).", "Our DFT code, r²SCAN DFPT Γ-point phonons, permittivity and Born charges with their ground state (4 atoms, 486 k-points, 800-point k-mesh for the field's response in a reduced basis): 63 s on 16 vCPUs (AMD EPYC).", "pydefect, finite-size charge corrections, 9 runs: 2 s each on 4 vCPUs (Intel Xeon), summing to 18 s.", "Its runs, timed or not, include those on the perfect crystal, and any on an element, but not those behind its hull of competing phases."]}}